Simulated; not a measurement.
{"formula": "Al2GeSe", "space_group": "I-42d", "property": "point defect", "of": {"defect": "Ho on Al's site"}, "method": {"name": "HSE06 supercell at one k-point, with the atoms held where r²SCAN left them after a search in PBEsol, and corrected for its size, with the 4f electrons of Ho held in the core, as many as Ho³⁺ has", "program": "VASP 6.6.1, with our DFT code for the band gap and the permittivities, and pydefect 0.10.1 for the correction", "known_error": "This sort of defect wasn't checked systematically, but donors' levels deeper than 0.1 eV were 0.3 eV from measured ones on average, and anion vacancies' 0.5 eV; any level at which the 4f shell of Ho gains or loses an electron is missing, and so is any charge that needs one."}, "notes": ["Charges from +2 to −2 were calculated, in a supercell of 48 atoms whose images lie 10.7 Å apart. There, at one mean-value k-point, away from Γ, VASP relaxed 18 defect structures with PBEsol, and then, with r²SCAN, the best at each charge that the defect held. A relaxation stops, often at its first step in the second functional, once it is predicted to gain under 4 meV more in the first or 8 meV in the second, and that gain is counted. One that runs out of steps may have up to 50 meV left. The size correction (after Kumagai and Oba) uses a static permittivity of 12.1 to 12.4 by axis.", "The 4f electrons of Ho are held in the core, so any band edge, level or trapping that they would bring is left out.", "An electron that might trap itself beside it wasn't sought. This Ho has no valence electron left to give once the defect's charge is 0, so at +2 the further holes are on the host's atoms. Only the nearest neighbours are listed, so longer bonds may be left out.", "The remaining notes are on the crystal's structure and ground state.", "The gap in r²SCAN is typically 20 to 30% too narrow, by our tests."], "structure": {"cell": {"a": 5.723, "c": 11.576}, "sites": [["Al", "8d", 0.2317, 0.25, 0.125], ["Ge", "4a", 0, 0, 0], ["Se", "4b", 0, 0, 0.5]], "relaxed_in": "r²SCAN", "starting_structure": "a calculated one from the Alexandria database"}, "values": {"host_band_gap_eV": 1.81, "stable_charges": [2, 0], "further_charges_may_be_stable": true, "transition_levels": [{"charges": "+2/0", "above_valence_band_eV": 0.4, "below_conduction_band_eV": 1.42}]}, "ground_state": {"method": "r²SCAN", "program": "our DFT code", "energy_above_hull_meV_per_atom": 13, "magnetic_order": "none"}, "notes_on_the_results": {"notes": ["VASP then ran HSE06 on five of the defect's structures and on the perfect cell, with the atoms held. Those are the states that were stable in r²SCAN or might become so, and the hybrid hasn't tested any other charge. The valence-band top is the perfect cell's highest level, moved by r²SCAN's step from its k-point to the true top, and the gap of 1.8 eV is HSE06's by our DFT code.", "As the Fermi level rises through the gap, the defect's charge goes from +2 to 0. (+2/0) lies 0.40 eV above the valence-band top and 1.42 eV below the conduction-band bottom. It takes more than one electron at once, but there the charge +1 lies 0.06 eV higher, so near that a negative U isn't shown. No negative state was found to be stable in the gap (though the crossing (0/−1) lies only 0.28 eV inside the conduction band).", "Counting from the valence-band top, the study from r²SCAN's energies, in the same gap, has (+2/+1) at 0.36 eV; (+1/0) at 0.37 eV.", "At a charge of 0, it has 2 Se at 2.73 Å and 2 Ge at 2.75 Å, where Al had 2 Ge at 2.43 Å and 2 Se at 2.55 Å, and lies 0.6 Å off the site. At a charge of +2, it has 2 Se at 2.76 to 2.80 Å and 2 Ge at 2.80 to 2.91 Å, where Al had 2 Ge at 2.43 Å and 2 Se at 2.55 Å, and lies 0.7 Å off the site, and one Ge atom has moved 1.0 Å away from the defect's site, and two Ge have formed a bond of 2.71 Å."]}, "run_times": {"this_property": ["Our DFT code, r²SCAN single point (8 atoms, 75 k-points): 6 s on 4 vCPUs (AMD EPYC).", "Our DFT code, HSE06 single point with band energies (8 atoms, 75 k-points, bands at 6 k-points): 67 s on 16 vCPUs (AMD EPYC).", "Our DFT code, r²SCAN single point with band energies (8 atoms, 5×5×5 k-mesh, bands at 4 k-points): 7 s on 4 vCPUs (AMD EPYC).", "Our DFT code, r²SCAN DFPT Γ-point phonons, permittivity and Born charges with their ground state (8 atoms, 75 k-points, further k-points of its own for the field's response): 32 s on 16 vCPUs (AMD EPYC).", "pydefect, finite-size charge corrections, 30 runs: 2 to 4 s each on 4 vCPUs, summing to 75 s.", "Its runs, timed or not, include those on the perfect crystal, and the semilocal search for the defect's structures."]}}